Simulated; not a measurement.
{"material": "amorphous C₈₀Si₂₀ at 2.629 g/cm³", "nominal_atomic_percent": {"C": 80.0, "Si": 20.0}, "how_its_cells_were_made": "Learned potentials (NEPs) cooled 6 melts of about 100 atoms (starting temperature 4300 to 4700 K) at 37 to 160 K/ps, at the stated density. Of several coolings of each, the amorphous one of lowest energy was annealed by the learned potential PET-MAD. The amorphous ones were 5 from NEP89. VASP, in r²SCAN+rVV10 without spin, then relaxed each glass's atoms at 0 K. Springs hindered gas molecules from forming while it was hot. The density is an input. So fast a quench leaves far more dangling bonds than a real film has, and the composition may really crystallise or unmix.", "remarks": ["Some of these results are doubtful; see the notes after them."], "cell": "Number 1 of 5. One cell's values scatter about the glass's.", "atoms_in_the_cell": {"C": 80, "Si": 20}, "structure": {"method": "A learned potential's quench, last relaxed in r²SCAN+rVV10 by our DFT code.", "cubic_cell_side_angstrom": 9.871, "positions_angstrom": {"C": [[8.82, 1.93, 9.24], [1.38, 6.55, 1.09], [7.58, 8.11, 8.23], [3.24, 7.18, 7.6], [6.66, 2.15, 8.41], [7.72, 8.72, 6.96], [8.13, 4.64, 1.92], [4.13, 4.37, 1.02], [7.24, 3.1, 7.46], [8.35, 8.52, 0.8], [0.87, 9.33, 9.51], [1.78, 4.55, 4.17], [7.31, 5.91, 9.34], [5.99, 3.5, 2.15], [5.0, 5.02, 0.1], [0.85, 9.18, 1.02], [7.03, 1.12, 0.91], [3.71, 3.15, 3.18], [4.46, 2.61, 7.48], [2.88, 4.13, 0.41], [8.74, 5.87, 9.72], [6.83, 6.9, 8.37], [9.43, 2.69, 8.18], [4.39, 6.36, 7.9], [3.38, 1.51, 5.05], [3.65, 0.21, 5.46], [5.23, 1.26, 3.4], [0.05, 6.23, 8.94], [9.71, 2.04, 0.45], [9.41, 8.62, 3.05], [8.56, 4.31, 3.2], [4.07, 2.02, 3.92], [5.26, 9.73, 3.76], [2.31, 2.14, 5.82], [7.23, 4.45, 5.34], [5.71, 7.65, 6.26], [4.45, 7.87, 5.44], [8.6, 3.55, 7.52], [6.36, 8.92, 3.28], [2.23, 7.58, 8.63], [1.01, 2.92, 8.44], [7.48, 1.65, 9.44], [4.17, 5.4, 8.88], [6.29, 5.32, 4.52], [6.48, 3.66, 6.45], [2.33, 3.7, 3.26], [5.26, 1.92, 8.38], [1.86, 3.26, 0.92], [1.97, 8.96, 8.63], [9.05, 5.48, 1.17], [3.43, 8.05, 6.52], [0.29, 2.47, 2.73], [6.8, 6.24, 3.62], [2.37, 0.04, 7.65], [7.28, 8.8, 4.56], [0.38, 5.86, 1.81], [0.21, 5.78, 7.53], [8.46, 8.63, 9.26], [4.49, 9.23, 4.78], [1.48, 3.1, 2.27], [4.3, 4.26, 5.6], [5.67, 6.89, 7.47], [4.87, 5.14, 4.7], [1.25, 6.72, 9.55], [2.91, 4.8, 9.04], [7.91, 3.49, 4.27], [6.4, 5.13, 0.27], [6.85, 4.35, 1.38], [7.96, 1.41, 2.08], [9.3, 1.91, 1.77], [8.42, 5.26, 5.82], [3.05, 9.39, 6.54], [0.99, 2.7, 0.02], [9.5, 8.78, 1.59], [4.56, 3.68, 2.16], [9.2, 6.27, 5.02], [6.85, 8.44, 5.92], [5.09, 3.47, 6.49], [9.6, 9.22, 8.74], [9.0, 4.87, 6.98]], "Si": [[5.64, 7.23, 2.65], [0.48, 7.22, 6.11], [1.17, 8.92, 4.09], [2.89, 7.21, 1.97], [9.49, 9.3, 6.92], [3.88, 6.58, 4.0], [6.83, 2.37, 3.3], [4.02, 1.08, 9.58], [6.69, 9.08, 1.4], [2.59, 1.91, 7.71], [8.27, 7.36, 3.93], [5.32, 1.66, 1.46], [0.82, 0.97, 5.64], [4.26, 8.76, 0.75], [0.21, 5.29, 3.6], [9.35, 2.25, 4.44], [2.34, 9.58, 2.12], [8.39, 0.19, 3.7], [1.63, 4.58, 7.78], [2.47, 4.01, 5.75]]}}, "density": {"method": "It's an input.", "g_per_cm3": 2.63}, "pressure": {"method": "The static pressure at that density, in r²SCAN+rVV10 by our DFT code.", "known_error": "It was within 1.5 GPa of VASP's in 19 films. It depends on the quench, and isn't a prediction of a deposited film's stress.", "gpa": 4.9}, "thermal_conductivity": {"method": "Calculated by the harmonic theory of Allen and Feldman, in r²SCAN+rVV10 without spin, by our plane-wave PAW DFT code. That relaxed the cell's atoms again at its volume, to 0.003 eV/Å, and found its force constants by perturbation theory, at 500 eV and the k-point (¼, ¼, ¼). They were interpolated to 4×4×4 wavevectors. The long-ranged forces of the Born charges are left out in this cell, where the filled and empty levels at that k-point, which may be a defect's, lie within 0.5 eV, and the levels there are smeared by 0.05 eV. A mode's diffusivity sums its couplings to the others by the heat flux, and we gave that sum's delta function a Gaussian's standard deviation of 2.3 meV, which is four spacings of the lower half of the modes. The modes have Bose–Einstein statistics, and the structure is frozen at every temperature. Anharmonicity, the long free paths of sound waves, any electrons' heat and a film's interfaces are left out.", "known_error": "It failed its check, and can read far too low. For 17 films of silicon nitride, silicon and carbon at room temperature, it gave a median 0.7 of the measured value, and 0.4 to 1.0 for eight in ten. It told them apart no better than one constant does. Hydrogenated silicon came out at a third of the measured value, and a bulk diamond-like carbon at under a tenth. Three carbon films read 0.8 to 1.5 at room temperature, and 0.4 to 0.9 at 100 K.", "cautions": ["Some of these results are doubtful; see the notes after them."], "at_300_k_w_per_m_k": 1.3, "along_x_y_and_z_at_300_k_w_per_m_k": [1.52, 0.965, 1.4], "by_temperature_w_per_m_k": {"100 K": 0.42, "150 K": 0.708, "200 K": 0.95, "250 K": 1.14, "300 K": 1.3, "400 K": 1.51, "500 K": 1.65, "600 K": 1.74}, "notes_on_the_results": {"cautions": ["In this cell, halving or doubling the Gaussian changes the value at 100 K by 10%."]}}, "notes_on_the_results": {"remarks": ["1 of the 6 melts ended with crystallites or stacked layers, and is left out."]}, "run_times": ["r²SCAN+rVV10 relaxation, perturbation theory and Allen–Feldman sums in our DFT code (100 atoms): 426 s on 16 vCPUs (AMD EPYC)."]}